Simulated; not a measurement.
{"formula": "Al2SbAs", "space_group": "P-4m2", "property": "a dopant's or impurity's charge states, levels and formation energy", "of": {"defect": "interstitial O"}, "series": ["Guests between the atoms in Al2SbAs (P-4m2)", "O between the atoms in different crystals"], "results": {"r²SCAN+rVV10": {"method": {"name": "r²SCAN+rVV10 supercell at one k-point, searched from several starting structures in PBEsol, corrected for its size, and set against HSE06's band edges", "program": "VASP 6.6.1 for the supercells and the alignment of the band edges, and our DFT code for the host's permittivities, gap in HSE06 and competing phases, with our own scripts for the search, the relaxations and the size correction", "known_error": "As it's run here, against 10 measured levels of interstitials (all in Si or Ge), this method was 0.08 eV off on average, or 7% of the gap (18% at worst), where guessing mid-gap is 27% off. Any that it didn't find in the gap (2) count as at its edge. That passed our mark. The tests of the method as it's run here weren't blind: the calculation, and our rules for which values count, were refined after results on those cases had been seen, though nothing was fitted to them. Formation energies were checked only for 8 interstitial 3d metals in Si, and were 0.43 eV (16%) from measured ones on average, and mostly too low.", "formation_energies": "They are VASP's, all raised by 0.17 eV, which is our DFT code's difference from it on single points at a charge of −1, each with its own elements. That is because VASP's PAW files here are lighter."}, "values": {"host_band_gap_in_HSE06_eV": 1.33, "stable_charges": [1, 0, -1, -2], "transition_levels": [{"charges": "+1/0", "below_conduction_band_eV": 1.25}, {"charges": "0/-1"}, {"charges": "-1/-2", "below_conduction_band_eV": 0.43}], "formation_energy_with_fermi_level_at_valence_band_top_eV": {"+1": 2.88, "0": 2.97, "-1": 3.38, "-2": 4.28}, "formation_energy_with_fermi_level_in_mid_gap_eV": 2.71, "growth_for_these_energies": {"favours_the_defect": "most", "chemical_potentials_from_elements_at_0_K_eV": {"O": -5.29}, "in_equilibrium_with": ["the phases into which the crystal would decompose, in its place", "elemental Sb", "solid AlSb from the Materials Project", "solid Al₂O₃ from the Materials Project"]}, "unpaired_electrons": {"+1": 1, "0": 0, "-1": 1, "-2": 0}, "capture_of_a_carrier": {"charge_before": -2, "captures": "hole", "relaxation_energy_eV": 0.25, "mean_phonon_energy_meV": null, "huang_rhys_factor": null, "emission_width_at_300_K_eV": null}}, "bader_charges": {"method": "Bader's partition of r²SCAN+rVV10's density in our DFT code, on VASP's structures and spins, in units of e. They are usually much smaller than formal charges.", "by_the_cell's_charge": {"+1": {"guest": -1.62, "nearest_neighbours": [{"element": "Al", "count": 2, "mean_charge": 2.16, "in_the_perfect_crystal": 1.99}, {"element": "Sb", "count": 1, "mean_charge": -0.39, "in_the_perfect_crystal": -1.91}]}, "0": {"guest": -1.78, "nearest_neighbours": [{"element": "Al", "count": 3, "mean_charge": 2.09, "in_the_perfect_crystal": 1.99}]}, "−1": {"guest": -1.78, "nearest_neighbours": [{"element": "Al", "count": 3, "mean_charge": 2.11, "in_the_perfect_crystal": 1.99}]}, "−2": {"guest": -1.8, "nearest_neighbours": [{"element": "Al", "count": 4, "mean_charge": 2.11, "in_the_perfect_crystal": 1.98}]}}}, "second_code": {"method": "Our DFT code repeated the stable states in r²SCAN+rVV10 as single points on VASP's structures and spins, with its own PAW files and its own energies of the elements. It then searched each for a lower electronic state, with the spin free and the atoms held. The structures, the band edges, any change in a larger supercell and any hydrogen-like estimate are taken from the first calculation, so those aren't checked.", "levels_above_valence_band": {"(+1/0)": {"difference_as_percent_of_the_gap": 1.6}, "(0/−1)": {"difference_as_percent_of_the_gap": -0.2}, "(−1/−2)": {"difference_as_percent_of_the_gap": -0.5}}, "formation_energy_from_the_elements_in_mid_gap": {"VASP_eV": -2.75, "dft_eV": -2.58, "difference_as_percent": 6.0}, "search_by_charge": {"+1": "It found no state more than 0.05 eV lower.", "0": "It found no state more than 0.05 eV lower.", "−1": "It found no state more than 0.05 eV lower.", "−2": "It found no state more than 0.05 eV lower."}}, "g0w0": {"method": "Our DFT code ran G₀W₀ from r²SCAN, without spin–orbit coupling, on the host's own cell, with a k-mesh of 4×4×3, and on the defect's closed shells, with the supercell's 48 sites and one k-point. A closed shell's quasiparticle gives the level with the atoms held, and our own code corrects that for the cell's size, taking its charge as a point. VASP's energy of the relaxation that follows is added where an electron leaves, and subtracted where one arrives. A level that takes several electrons at once is the mean of its steps. These levels weren't converged in the cell's size or checked against measurements, and a d or f level can depend strongly on the functional from which G₀W₀ starts.", "host's_gap_eV": 1.6, "levels": {"(+1/0)": {"r²SCAN+rVV10's_level_as_percent_of_HSE06's_gap": 6, "doubt": "Our DFT code warned of this quasiparticle, or it mixes several of r²SCAN's orbitals.", "as_percent_of_its_gap": 5, "steps": [{"from_charge": 0, "to_charge": 1, "G₀W₀'s_level_with_the_atoms_held_eV": -0.07, "r²SCAN+rVV10's_relaxation_energy_eV": 0.16}]}, "(0/−1)": {"r²SCAN+rVV10's_level_as_percent_of_HSE06's_gap": 31, "as_percent_of_its_gap": 32, "steps": [{"from_charge": 0, "to_charge": -1, "G₀W₀'s_level_with_the_atoms_held_eV": 0.68, "r²SCAN+rVV10's_relaxation_energy_eV": 0.17}]}, "(−1/−2)": {"r²SCAN+rVV10's_level_as_percent_of_HSE06's_gap": 68, "G₀W₀'s_level_above_its_valence_band_eV": 0.95, "as_percent_of_its_gap": 59, "steps": [{"from_charge": -2, "to_charge": -1, "G₀W₀'s_level_with_the_atoms_held_eV": 0.69, "r²SCAN+rVV10's_relaxation_energy_eV": 0.26}]}}}}, "HSE06": {"method": {"name": "HSE06 supercell at one k-point, with the atoms relaxed from where r²SCAN+rVV10 left them after a search in PBEsol, and corrected for its size", "program": "Our DFT code, after the semilocal runs in VASP 6.6.1, with our own scripts for the search, the relaxations and the size correction", "known_error": "As it's run here, against 9 measured levels of interstitials (all in Si or Ge), this method was 0.13 eV off on average, or 12% of the gap (28% at worst), where guessing mid-gap is 26% off. Any that it didn't find in the gap (2) count as at its edge. That missed our pass mark, since it lacked over a fifth of the levels. It gave no value for 1 more. The tests of the method as it's run here weren't blind: the calculation, and our rules for which values count, were refined after results on those cases had been seen, though nothing was fitted to them."}, "values": {"host_band_gap_eV": 1.34, "stable_charges": [1, 0, -1, -2], "transition_levels": [{"charges": "+1/0", "below_conduction_band_eV": 1.16}, {"charges": "0/-1", "below_conduction_band_eV": 1.0}, {"charges": "-1/-2"}], "capture_of_a_carrier": {"charge_before": -2, "captures": "hole", "relaxation_energy_eV": 0.31, "mean_phonon_energy_meV": null, "huang_rhys_factor": null, "emission_width_at_300_K_eV": null}}}, "DD-RSH-CAM": {"method": {"name": "DD-RSH-CAM supercell at one k-point, with the atoms relaxed from where r²SCAN+rVV10 left them after a search in PBEsol, and corrected for its size", "program": "Our DFT code, after the semilocal runs in VASP 6.6.1, with our own scripts for the search, the relaxations and the size correction", "known_error": "As it's run here, against 9 measured levels of interstitials (all in Si or Ge), this method was 0.23 eV off on average, or 20% of the gap (54% at worst), and mostly too high, where guessing mid-gap is 26% off. Any that it didn't find in the gap (2) count as at its edge. That missed our pass mark, since it lacked over a fifth of the levels. It gave no value for 1 more. The tests of the method as it's run here weren't blind: the calculation, and our rules for which values count, were refined after results on those cases had been seen, though nothing was fitted to them."}, "values": {"host_band_gap_eV": 1.42, "stable_charges": [1, 0, -1, -2], "transition_levels": [{"charges": "+1/0", "below_conduction_band_eV": 1.31}, {"charges": "0/-1", "above_valence_band_eV": 0.43, "below_conduction_band_eV": 1.0}, {"charges": "-1/-2", "below_conduction_band_eV": 0.5}]}}}, "formation_energy_from_the_elements_in_mid_gap": {"about": "The guest comes from its element at 0 K, and any atom that it replaces returns to its own, so no compound limits their chemical potentials. The Fermi level is in the middle of HSE06's gap, and each method has its own lowest charge there. The elements have r²SCAN's structures and magnetic orders in each method, but for weak moments and moves worth under 0.05 eV, and any change that r²SCAN found in a larger supercell is added in each. Unless it's noted otherwise, the r²SCAN and rev-vdW-DF2 values are VASP's, shifted by our DFT code's difference from it on single points in r²SCAN. The HSE06 value comes from the same code and supercells as its levels, with no dispersion forces. The rev-vdW-DF2 value comes from single points in VASP on r²SCAN's structures and spins, at each charge within 0.5 eV of the lowest in r²SCAN. HSE06's and rev-vdW-DF2's formation energies haven't been checked against measurements.", "r²SCAN+rVV10": {"program": "VASP, shifted towards our DFT code", "charge": -1, "energy_eV": -2.58}, "HSE06": {"program": "our DFT code", "charge": -1, "energy_eV": -2.14, "by_charge_with_fermi_level_at_valence_band_top_eV": {"+1": -1.99, "0": -1.81, "−2": -0.67}}, "rev-vdW-DF2": {"program": "VASP, shifted towards our DFT code", "charge": -1, "energy_eV": -2.6}}, "explaining_quantities": {"about": "These are for the first supercell, and the charges that came out stable, except those whose energy is only an estimate. Each functional relaxes from the last one's structure, and stops once it's predicted to gain under 8 meV more (16 in r²SCAN, after its first step), so distances may be a few hundredths of an Å off its own minimum, or still the last one's. One k-point can split bonds that should be equal, by as much as 6% for a soft centre in a narrow gap, and so a splitting of that size doesn't show a real distortion. A guest's move off its site may be false too. Orbitals are Kohn–Sham ones at the supercell's one k-point, which misses the band edges, and count from that functional's own valence-band top with no correction for the cell's charge, so they aren't transition levels. The nearest atoms needn't all be bonded.", "host_band_edges_on_r²SCAN+rVV10's_structure_with_the_mean_potentials_aligned": {"r²SCAN+rVV10": {"valence_band_top_eV": 0.0, "conduction_band_bottom_eV": 1.02}, "HSE06": {"valence_band_top_eV": -0.25, "conduction_band_bottom_eV": 1.08}}, "host_static_permittivity_in_r²SCAN_principal_values": [11.1, 11.1, 11.2], "r²SCAN+rVV10": {"moments_and_shares": "within VASP's atomic spheres", "by_charge": {"+1": {"nearest_atoms_Å": {"Al": [1.81, 1.83], "Sb": [2.14], "As": [3.41]}, "the_cell's_moment_μB": 1, "moment_on_the_guest_μB": 0.01, "highest_filled_orbital": {"percent_on_the_guest": 2}, "lowest_empty_orbital": {"percent_on_the_guest": 3}}, "0": {"nearest_atoms_Å": {"Al": [1.81, 1.82, 1.87], "As": [2.93]}, "largest_move_of_a_host_atom_Å": 0.63, "the_cell's_moment_μB": 0, "highest_filled_orbital": {"percent_on_the_guest": 2}, "lowest_empty_orbital": {"eV": 0.16, "percent_on_the_guest": 1}}, "-1": {"nearest_atoms_Å": {"Al": [1.83, 1.83, 1.87], "As": [2.92]}, "largest_move_of_a_host_atom_Å": 0.59, "the_cell's_moment_μB": 1, "moment_on_the_guest_μB": 0.01, "highest_filled_orbital": {"eV": -0.02, "percent_on_the_guest": 1}, "lowest_empty_orbital": {"eV": 0.43, "percent_on_the_guest": 1}}, "-2": {"nearest_atoms_Å": {"Al": [1.99, 1.99, 2.0, 2.01]}, "largest_move_of_a_host_atom_Å": 0.52, "the_cell's_moment_μB": 0, "highest_filled_orbital": {"eV": 0.13, "percent_on_the_guest": 1}, "lowest_empty_orbital": {"eV": 1.58, "percent_on_the_guest": 0}}}}, "HSE06": {"moments_and_shares": "Hirshfeld's and Voronoi's, in our DFT code", "by_charge": {"+1": {"nearest_atoms_Å": {"Al": [1.81, 1.83], "Sb": [2.13], "As": [3.42]}, "the_cell's_moment_μB": 1, "moment_on_the_guest_μB": 0.02, "highest_filled_orbital": {"percent_on_the_guest": 2}, "lowest_empty_orbital": {"eV": 0.74, "percent_on_the_guest": 2}}, "0": {"nearest_atoms_Å": {"Al": [1.81, 1.82, 1.88], "As": [2.92]}, "the_cell's_moment_μB": 0, "highest_filled_orbital": {"eV": -0.2, "percent_on_the_guest": 1}, "lowest_empty_orbital": {"eV": 0.5, "percent_on_the_guest": 1}}, "-1": {"nearest_atoms_Å": {"Al": [1.83, 1.83, 1.88], "As": [2.92]}, "largest_move_of_a_host_atom_Å": 0.6, "the_cell's_moment_μB": 1, "moment_on_the_guest_μB": 0.01, "highest_filled_orbital": {"eV": -0.02, "percent_on_the_guest": 1}, "lowest_empty_orbital": {"eV": 0.71, "percent_on_the_guest": 1}}, "-2": {"nearest_atoms_Å": {"Al": [1.99, 2.0, 2.01, 2.01]}, "largest_move_of_a_host_atom_Å": 0.52, "the_cell's_moment_μB": 0, "highest_filled_orbital": {"eV": 0.07, "percent_on_the_guest": 1}, "lowest_empty_orbital": {"eV": 1.92, "percent_on_the_guest": 1}}}}, "DD-RSH-CAM": {"moments_and_shares": "Hirshfeld's and Voronoi's, in our DFT code", "by_charge": {"+1": {"nearest_atoms_Å": {"Al": [1.8, 1.82], "Sb": [2.12], "As": [3.42]}, "the_cell's_moment_μB": 1, "moment_on_the_guest_μB": 0.02, "highest_filled_orbital": {"eV": -0.17, "percent_on_the_guest": 2}, "lowest_empty_orbital": {"eV": 0.84, "percent_on_the_guest": 2}}, "0": {"nearest_atoms_Å": {"Al": [1.79, 1.79, 1.86], "As": [2.93]}, "largest_move_of_a_host_atom_Å": 0.67, "the_cell's_moment_μB": 0, "highest_filled_orbital": {"percent_on_the_guest": 1}, "lowest_empty_orbital": {"eV": 0.64, "percent_on_the_guest": 1}}, "-1": {"nearest_atoms_Å": {"Al": [1.82, 1.82, 1.87], "As": [2.92]}, "largest_move_of_a_host_atom_Å": 0.61, "the_cell's_moment_μB": 1, "moment_on_the_guest_μB": 0.01, "highest_filled_orbital": {"eV": -0.02, "percent_on_the_guest": 1}, "lowest_empty_orbital": {"eV": 0.82, "percent_on_the_guest": 1}}, "-2": {"nearest_atoms_Å": {"Al": [1.99, 1.99, 2.0, 2.01]}, "largest_move_of_a_host_atom_Å": 0.53, "the_cell's_moment_μB": 0, "highest_filled_orbital": {"eV": 0.08, "percent_on_the_guest": 1}, "lowest_empty_orbital": {"eV": 1.98, "percent_on_the_guest": 1}}}}}, "structure": {"host": {"relaxed_in": "r²SCAN+rVV10", "relaxed_by": "our DFT code", "cell": {"a": 4.179, "c": 5.918}, "sites": [["Al", "2g", 0, 0.5, 0.2691], ["Sb", "1a", 0, 0, 0], ["As", "1c", 0.5, 0.5, 0.5]], "starting_structure": "an ordered model of a disordered alloy, made by putting other elements into a structure from the Materials Project or the Crystallography Open Database and relaxing it with the learned potential PET-OMat"}, "defect_in_r²SCAN+rVV10": {"supercell_vectors_Å": [[-4.179, -8.358, -5.918], [4.179, -8.358, 5.918], [-8.358, 4.179, 5.918]], "the_16_nearest_atoms_from_the_guest_by_charge_Å": {"+1": [["Al", -0.02, -1.75, 0.46], ["Al", 0.0, 1.75, 0.56], ["Sb", -0.05, 0.55, -2.07], ["As", 2.1, -2.08, 1.71], ["As", -2.16, -2.05, 1.67], ["As", -2.16, 2.08, 1.68], ["As", 2.13, 2.12, 1.71], ["Al", 2.12, 0.01, 3.05], ["Al", -2.17, 0.01, 3.05], ["Al", 2.26, -0.02, -3.15], ["Al", -2.35, -0.03, -3.18], ["Sb", -0.05, -3.83, -1.3], ["Sb", -0.02, 3.91, -1.29], ["Sb", 4.12, 0.01, -1.3], ["Sb", -4.2, -0.03, -1.35], ["Sb", -0.02, 0.05, 4.57]], "0": [["Al", -0.33, 1.62, -0.74], ["Al", -0.33, -1.62, -0.76], ["Al", 1.34, 0.01, 1.31], ["As", 1.8, -2.28, 0.33], ["As", 1.8, 2.3, 0.32], ["Al", -2.56, -0.02, 1.64], ["Sb", -0.51, 0.01, -3.07], ["Sb", -0.47, 0.01, 3.24], ["As", -2.56, -2.08, 0.25], ["As", -2.58, 2.07, 0.26], ["Al", 3.76, -2.14, -1.12], ["Al", 3.77, 2.13, -1.14], ["Sb", 3.67, -0.01, -2.69], ["Sb", 3.53, -0.01, 3.03], ["Sb", -0.43, 3.82, -2.71], ["Sb", -0.45, -3.84, -2.7]], "-1": [["Al", -0.32, 1.61, -0.8], ["Al", -0.31, -1.61, -0.81], ["Al", 1.34, 0.01, 1.3], ["As", 1.8, -2.27, 0.33], ["As", 1.8, 2.29, 0.32], ["Al", -2.55, -0.01, 1.65], ["Sb", -0.49, 0.0, -3.02], ["Sb", -0.46, 0.01, 3.25], ["As", -2.54, -2.08, 0.25], ["As", -2.55, 2.07, 0.27], ["Al", 3.77, -2.13, -1.11], ["Al", 3.77, 2.13, -1.12], ["Sb", 3.7, -0.01, -2.68], ["Sb", 3.54, 0.0, 3.07], ["Sb", -0.42, 3.89, -2.63], ["Sb", -0.44, -3.9, -2.63]], "-2": [["Al", 1.65, 0.01, 1.11], ["Al", 0.0, -1.66, -1.1], ["Al", -1.67, 0.0, 1.11], ["Al", -0.01, 1.68, -1.1], ["As", -2.17, -2.17, 0.0], ["As", 2.17, -2.17, 0.01], ["As", 2.13, 2.21, 0.04], ["As", -2.19, 2.17, 0.01], ["Sb", -0.03, 0.01, -3.14], ["Sb", -0.01, 0.02, 3.15], ["Al", 4.17, 2.12, -1.34], ["Sb", 3.94, 0.02, 2.86], ["Sb", 0.01, -3.97, -2.83], ["Sb", -3.99, 0.0, 2.82], ["Sb", -0.03, 3.99, -2.83], ["Al", -2.13, -4.19, 1.39]]}}}, "notes": {"on all the methods": ["Charges from +2 to −2 were calculated, in a supercell of 48 atoms whose images lie 11.1 Å apart. There, at one mean-value k-point, away from Γ, VASP relaxed 153 defect structures with PBEsol, and then, with r²SCAN+rVV10, the best at each charge that the defect held. A relaxation stops, often at its first step in the second functional, once it is predicted to gain under 4 meV more in the first or 8 meV in the second (16 after its first step), and that gain is counted. One that runs out of steps may have up to 50 meV left. The size correction (after Kumagai and Oba) uses a static permittivity of 11.1 to 11.2 by axis. Of the structures in PBEsol, 108 began from random places, at charges of +2, +1, 0, −1 and −2, and 37 of these came to no usable end. An earlier best structure at each such charge was also relaxed further in PBEsol, towards a tolerance of 0.2 meV. Where PBEsol left other forms near the best there, the lowest few were relaxed in r²SCAN+rVV10 too. Last, six in PBEsol began from the best structure of a nearby charge. That stage, with its finds carried to nearby charges, lowered the first supercell's own state by 0.85 eV at +2 and 0.32 eV at +1.", "With r²SCAN+rVV10, VASP also ran the states that are stable or nearly so in a larger supercell, of 96 atoms whose images lie 14.5 Å apart, but at a charge of 0, a carrier that was held in the first cell didn't stay localised there by our test, which can be too strict. So they all keep the first cell's energies, of which that state's is less sure than usual.", "Only its likeliest places and some random ones were calculated, so a lower one may have been missed.", "A guest that takes a host atom's site, and leaves that atom between the others, can count as this defect too, but the search often misses such forms. The values aren't compared with those of the two as separate defects, which may cost less.", "Only the nearest neighbours are listed, so longer bonds may be left out.", "Every value leaves out spin–orbit coupling, which in r²SCAN+rVV10 narrows the host's gap by 0.17 eV (17%).", "The host was relaxed with its symmetry kept. On a coarser k-mesh that both codes took, VASP's gap with the supercell's PAW files differs from our DFT code's in HSE06 by +0.025 eV (+1.9%), and in DD-RSH-CAM by +0.101 eV (+7.2%). The conduction-band bottom is set by our DFT code's gap, so depths below it from VASP's cells would change by as much against VASP's own.", "DD-RSH-CAM's share of exact exchange comes from the electronic permittivity in r²SCAN, and wasn't made self-consistent. Fitted to the screening in the random-phase approximation on r²SCAN's bands, its inverse range is 1.17 Å⁻¹.", "The search can still miss a lower structure. In 91 settled defects of a random sample, twelve further random starting structures at each charge that they held lowered the least energy at some Fermi level by over 0.1 eV in 11, in r²SCAN's first supercell. The median of those falls was 0.4 eV (17% of the gap), and the largest 1.9 eV. Counting unstable charges too, 27 of 424 states fell by over 0.1 eV. This record's search had one more round than was tested there, and how often that still misses a structure wasn't measured.", "At a charge of +1, the search's last stage replaced its earlier state, for a gain of under 0.5 eV. That earlier state could still be the lower in a larger supercell or a hybrid.", "These energies are the first supercell's alone, at one k-point. ", "To scale any error here, 0.1 eV is 7.5% of this crystal's gap in HSE06. The tests and other runs of ours that the methods' notes cite mostly used earlier builds of the programs."], "on r²SCAN+rVV10": ["Aligned by the mean electrostatic potential, HSE06's valence-band top lies 0.25 eV below r²SCAN+rVV10's, and its conduction-band bottom 0.06 eV above r²SCAN+rVV10's, whose gap is 1.02 eV with the supercell's settings. Unless it is said below, a deep level stays put while those edges move, so its depth changes by that edge's shift.", "At a charge of −2, it has 4 Al at 2.00 Å. At a charge of −1, with one unpaired electron and 71% of the atoms' spin on three Sb, it has 3 Al at 1.83 to 1.87 Å. At a charge of 0, it has 3 Al at 1.81 to 1.87 Å. At a charge of +1, with one unpaired electron and 65% of the atoms' spin on two Sb, it has 2 Al at 1.81 to 1.83 Å and 1 Sb at 2.14 Å, and one Sb atom has moved 0.9 Å away from it.", "These energies put the crystal 37 meV per atom above its competing phases of other formulas, so it is taken as level with them, which narrows the chemical potentials' range or fixes them. From its element at 0 K, whatever else that would form, it costs 5.29 eV less.", "At a charge of −2 the defect can capture a hole from the valence-band top, which frees 0.91 eV. The atoms then move, by 6.2 amu^½ Å in mass-weighted distance, and give 0.25 eV to phonons, so the emission peaks at 0.65 eV. The two states' parabolas cross 0.42 eV up, which is the classical barrier to capture without light. Any error in HSE06's gap passes into these energies. With the atoms held, the captured hole's level lies near its band as the supercell's own run has that, which needn't be at the edge from which these energies count. So it may be mixed with that band's states, which would weaken the forces, and the phonons' energy, the Huang–Rhys factor and any emission's width aren't settled. In our tests of an earlier version of this method in GaN, emission peaks were 0.15 to 0.9 eV too low, or 4 to 26% of its gap. This capture's relaxation rests on one k-point in the first supercell, and has no usable check on more. ", "These numbers aren't settled, and are only for information. With the Fermi level at the valence-band top, the formation energy came out at 2.96 eV at a charge of +2.", "O₂ is taken as no richer than at 1000 K and 1 bar, and all else is at 0 K.", "The level (+1/0) lies inside r²SCAN's own valence band, and would leave the gap if it moved with that edge to HSE06's. The level (+1/0) lies so near the valence-band top that the charge +1 may not be stable.", "The chemical potentials rest on energies at 0 K in r²SCAN+rVV10, by our DFT code, of the elements, the host and any competing phases, each relaxed within its symmetry and searched for lower magnetic states in small cells. Those phases were picked from lists of known and predicted crystals by earlier calculations and learned potentials' estimates, so one may have been missed. Unmeasured cells that seem to be only the host with a little of the guest weren't counted."], "on HSE06": ["Our DFT code then relaxed the perfect cell and six of the defect's structures in HSE06, on the same lattice but without dispersion forces. The perfect cell's atoms moved by up to 0.01 Å, which gained 0.01 eV, and the defect's structures were given the same moves beforehand. The valence-band top and the gap of 1.34 eV are HSE06's by our DFT code for the crystal's own cell, whose atoms were relaxed likewise, but on a k-mesh and with its symmetry kept. That widened the gap by 0.01 eV.", "At each structure's end our DFT code searched for a lower electronic state, with the net spin free. The atoms were held in that search, so it can miss a state that is lower only once they have moved. For the states that count it found none more than 0.03 eV lower.", "As the Fermi level rises through the gap, the defect's charge goes from +1 to 0, then −1, then −2. (+1/0) lies 0.18 eV above the valence-band top and 1.16 eV below the conduction-band bottom. (0/−1) lies 0.34 eV above the valence-band top and 1.00 eV below the conduction-band bottom. (−1/−2) lies 0.80 eV above the valence-band top and 0.55 eV below the conduction-band bottom.", "Counting from the valence-band top, the study from r²SCAN+rVV10's energies, in HSE06's gap of 1.33 eV on r²SCAN's structure, has (+1/0) at 0.09 eV; (0/−1) at 0.41 eV; (−1/−2) at 0.91 eV.", "At a charge of −2, it has 4 Al at 2.00 Å. At a charge of −1, with one unpaired electron and 63% of the atoms' spin on three Sb, it has 3 Al at 1.83 to 1.88 Å. At a charge of 0, it has 3 Al at 1.81 to 1.88 Å. At a charge of +1, with one unpaired electron and 57% of the atoms' spin on two Sb, it has 2 Al at 1.82 Å and 1 Sb at 2.13 Å, and one Sb atom has moved 0.9 Å away from it.", "The defect's own relaxation in HSE06 gained 0.02 eV at +2, 0.01 eV at +1, 0.01 eV at 0, 0.01 eV at −1 and 0.01 eV at −2.", "At a charge of −2 the defect can capture a hole from the valence-band top, which frees 0.80 eV. The atoms then move, by 6.2 amu^½ Å in mass-weighted distance, and give 0.31 eV to phonons, so the emission peaks at 0.49 eV. The two states' parabolas cross 0.19 eV up, which is the classical barrier to capture without light. Any error in HSE06's gap passes into these energies. With the atoms held, the captured hole's level lies near its band as the supercell's own run has that, which needn't be at the edge from which these energies count. So it may be mixed with that band's states, which would weaken the forces, and the phonons' energy, the Huang–Rhys factor and any emission's width aren't settled. This hybrid's light, as it's calculated here, wasn't checked against measurement. This capture's relaxation rests on one k-point in the first supercell, and has no usable check on more. ", "The charge 0 is stable by only 0.08 eV, which is within this method's error, so it may not be stable at all.", "The search can miss holes that are trapped on separate anions, and the hybrid was given a further start for them only where its notes say so, on one choice of atoms. So a state with several holes may lie lower than any here, by some tenths of an eV or more, which would move or add levels on the valence band's side."], "on DD-RSH-CAM": ["Our DFT code then relaxed the perfect cell and six of the defect's structures in DD-RSH-CAM, on the same lattice but without dispersion forces. The perfect cell's atoms moved by up to 0.01 Å, which gained 0.01 eV, and the defect's structures were given the same moves beforehand. The valence-band top and the gap of 1.42 eV are DD-RSH-CAM's by our DFT code for the crystal's own cell, whose atoms were relaxed likewise, but on a k-mesh and with its symmetry kept. That widened the gap by 0.01 eV. DD-RSH-CAM's share of exact exchange falls from 100% at short range to 11% at long range, which is the inverse of the crystal's electronic permittivity, and is half way between at 0.4 Å.", "At each structure's end our DFT code searched for a lower electronic state, with the net spin free. The atoms were held in that search, so it can miss a state that is lower only once they have moved. For the states that count it found none more than 0.03 eV lower.", "As the Fermi level rises through the gap, the defect's charge goes from +1 to 0, then −1, then −2. (+1/0) lies 0.11 eV above the valence-band top and 1.31 eV below the conduction-band bottom. (0/−1) lies 0.43 eV above the valence-band top and 1.00 eV below the conduction-band bottom. (−1/−2) lies 0.92 eV above the valence-band top and 0.50 eV below the conduction-band bottom.", "Counting from the valence-band top, the study from r²SCAN+rVV10's energies, in HSE06's gap of 1.3 eV, has (+1/0) at 0.09 eV; (0/−1) at 0.41 eV; (−1/−2) at 0.91 eV. That puts (+1/0) 1.25 eV, (0/−1) 0.92 eV and (−1/−2) 0.42 eV below HSE06's conduction-band bottom.", "At a charge of −2, it has 4 Al at 1.99 Å. At a charge of −1, with one unpaired electron and 62% of the atoms' spin on three Sb, it has 3 Al at 1.82 to 1.87 Å. At a charge of 0, it has 3 Al at 1.79 to 1.86 Å. At a charge of +1, with one unpaired electron and 56% of the atoms' spin on two Sb, it has 2 Al at 1.81 Å and 1 Sb at 2.12 Å, and one Sb atom has moved 0.9 Å away from it.", "The defect's own relaxation in DD-RSH-CAM gained 0.03 eV at +2, 0.03 eV at +1, 0.04 eV at 0, 0.03 eV at −1 and 0.02 eV at −2.", "At a charge of −2 the defect can capture a hole from the valence-band top, which frees 0.92 eV. The atoms then move, by 6.3 amu^½ Å in mass-weighted distance, and give 0.37 eV to phonons, so the emission peaks at 0.55 eV. The two states' parabolas cross 0.21 eV up, which is the classical barrier to capture without light. Any error in DD-RSH-CAM's gap passes into these energies. With the atoms held, the captured hole's level lies near its band as the supercell's own run has that, which needn't be at the edge from which these energies count. So it may be mixed with that band's states, which would weaken the forces, and the phonons' energy, the Huang–Rhys factor and any emission's width aren't settled. This hybrid's light, as it's calculated here, wasn't checked against measurement. This capture's relaxation rests on one k-point in the first supercell, and has no usable check on more. ", "The level (+1/0) lies so near the valence-band top that the charge +1 may not be stable.", "The search can miss holes that are trapped on separate anions, and the hybrid was given a further start for them only where its notes say so, on one choice of atoms. So a state with several holes may lie lower than any here, by some tenths of an eV or more, which would move or add levels on the valence band's side."]}, "run_times": ["HSE06 single point, with a search for lower states, in our DFT code, 2 runs (48 to 49 atoms): 314 to 927 s each on 8 vCPUs (Intel Xeon).", "HSE06 relaxation, with a search for lower states, in our DFT code, 7 runs (48 to 49 atoms): 230 to 1,853 s each on 8 vCPUs (AMD EPYC, Intel Xeon).", "HSE06 band edges of the host in our DFT code, 2 runs (4 atoms): 7 to 11 s each on 16 vCPUs (AMD EPYC).", "HSE06 relaxation of the host's own cell in our DFT code (4 atoms): 9 s on 8 vCPUs (AMD EPYC).", "DD-RSH-CAM single point, with a search for lower states, in our DFT code, 2 runs (48 to 49 atoms): 508 to 583 s each on 8 vCPUs (Intel Xeon).", "DD-RSH-CAM relaxation, with a search for lower states, in our DFT code, 7 runs (48 to 49 atoms): 232 to 2,756 s each on 8 vCPUs (AMD EPYC, Intel Xeon).", "DD-RSH-CAM band edges of the host in our DFT code, 2 runs (4 atoms): 8 to 12 s each on 16 vCPUs (AMD EPYC).", "DD-RSH-CAM relaxation of the host's own cell in our DFT code (4 atoms): 16 s on 8 vCPUs (Intel Xeon).", "HSE06 single point of a reference in our DFT code (2 atoms): 10 s on 8 vCPUs (AMD EPYC).", "r²SCAN+rVV10 single point, with a search for lower states, in our DFT code, 5 runs (48 to 49 atoms): 69 to 213 s each on 8 vCPUs (AMD EPYC, Intel Xeon).", "r²SCAN+rVV10 single point of a reference in our DFT code (2 atoms): 19 s on 8 vCPUs (AMD EPYC).", "G₀W₀ of the host in our DFT code (4 atoms): 14 s on 16 vCPUs (Intel Xeon).", "G₀W₀ of a doped supercell in our DFT code, 2 runs (49 atoms): 131 to 178 s each on 16 vCPUs (AMD EPYC, Intel Xeon)."]}